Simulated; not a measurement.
{"formula": "C12H10CdN6O3", "space_group": "P-1", "property": "refractive index and optical absorption", "method": {"name": "r²SCAN+rVV10 by independent particles, moved to HSE06's gap, without excitons, local fields, phonons or spin–orbit coupling", "program": "dft", "known_error": "In our tests on three crystals of molecules or rare-gas atoms the refractive index was 6 to 9% too high, partly because their relaxed cells are denser than the measured ones."}, "notes": ["Local fields, which are strong in a molecule or a molecular ion, would lower the index most along its bonds, and can halve the birefringence, though they hardly changed a carbonate's.", "The onsets rest on HSE06's gap, which is too narrow in such crystals, and leave out excitons, which lower a real edge and so take back much of that error, or reverse it. In our two tests, that gap lay 0.3 and 0.4 eV above the measured edge of absorption.", "Coordinates of k are in the reciprocal axes of the conventional cell.", "The remaining notes are on the crystal's structure and ground state.", "In a crystal of molecules, the gap in r²SCAN+rVV10 was typically 35 to 45% narrower than by G₀W₀ in our tests."], "structure": {"cell": {"a": 7.442, "b": 9.552, "c": 9.605, "alpha": 76.76, "beta": 90.02, "gamma": 74.07}, "sites": [["Cd", "2i", 0.0953, 0.267, 0.1304], ["C", "2i", 0.0361, 0.2064, 0.6096], ["C", "2i", 0.0748, 0.1931, 0.4703], ["C", "2i", 0.1002, 0.6691, 0.3712], ["C", "2i", 0.1482, 0.5815, 0.6253], ["C", "2i", 0.1966, 0.5622, 0.49], ["C", "2i", 0.2153, 0.0606, 0.4426], ["C", "2i", 0.2547, 0.8268, 0.9502], ["C", "2i", 0.2908, 0.6673, 0.0303], ["C", "2i", 0.2951, 0.9337, 0.552], ["C", "2i", 0.3858, 0.9495, 0.2756], ["C", "2i", 0.4254, 0.8127, 0.5195], ["C", "2i", 0.471, 0.82, 0.3784], ["O", "2i", 0.1001, 0.8865, 0.8784], ["O", "2i", 0.259, 0.1945, 0.9409], ["O", "2i", 0.3785, 0.8914, 0.9597], ["N", "2i", 0.0146, 0.7, 0.6443], ["N", "2i", 0.1728, 0.5881, 0.0146], ["N", "2i", 0.2426, 0.4556, 0.1049], ["N", "2i", 0.2626, 0.0667, 0.3071], ["N", "2i", 0.3975, 0.4543, 0.1731], ["N", "2i", 0.4309, 0.5866, 0.1279], ["H", "2i", 0.1088, 0.1211, 0.702], ["H", "2i", 0.1303, 0.6568, 0.2639], ["H", "2i", 0.2184, 0.5005, 0.722], ["H", "2i", 0.2547, 0.928, 0.661], ["H", "2i", 0.2754, 0.0892, 0.9386], ["H", "2i", 0.3061, 0.4654, 0.4774], ["H", "2i", 0.3886, 0.1941, 0.9624], ["H", "2i", 0.4168, 0.9606, 0.1645], ["H", "2i", 0.4311, 0.2712, 0.6549], ["H", "2i", 0.4879, 0.7149, 0.6055]], "relaxed_in": "r²SCAN+rVV10", "starting_structure": "a measured one from the Crystallography Open Database"}, "values": {"refractive_index_at_long_wavelengths": 1.81, "electronic_permittivity": 3.28, "refractive_index_at_589_nm": 1.87, "refractive_index_at_589_nm_by_polarisation": {"at 27° from a": 1.69, "nearly perpendicular to the ab plane": 1.85, "at 44° from b": 2.04}, "birefringence_at_long_wavelengths": 0.297, "birefringence_at_589_nm": 0.358, "abbe_number": 19, "onset_of_direct_absorption_at_1_per_μm_eV": 4.12, "onset_above_band_gap_eV": 0.09, "onset_of_direct_absorption_at_10_per_μm_eV": 4.12, "direct_absorption_at_589_nm_per_μm": 0, "efficiency_of_an_ideal_solar_cell_0.5_μm_thick_by_direct_absorption_percent": 0.0}, "ground_state": {"method": "r²SCAN+rVV10", "program": "dft", "energy_above_hull_meV_per_atom": 211, "magnetic_order": "none"}, "notes_on_the_results": {"notes": ["Every transition is moved up by 0.73 eV, which makes the least direct gap 4.12 eV, as in HSE06. The band gap in HSE06 is 4.03 eV, and without phonons nothing is absorbed between the two.", "The transition across r²SCAN+rVV10's least direct gap, at a point near k = (0.41, −0.2, 0.33), is allowed: its Kane energy 2|p|²/m is 1.64 eV, as a mean over polarisations. That is summed over the 2 transitions within about 0.03 eV of the lowest.", "Some polarisation reaches 1 per μm at 4.12 eV, and each has done so by 4.48 eV. But they don't all reach it at once until 4.82 eV.", "Up to 11 eV, the mean ε₂, smoothed by 0.1 eV, has 6 peaks, of which the lowest in energy and the most prominent are 3.5 at 4.2 eV, 3.2 at 4.5 eV, 3.0 at 5.6 eV and 3.8 at 6.5 eV."]}, "run_times": {"this_property": ["HSE06 single point with band energies (64 atoms, 12 k-points, bands at 8 k-points): 1.9 min on 32 vCPUs (Intel Xeon).", "r²SCAN+rVV10 single point with independent-particle optics (64 atoms, 36 k-points, 281 bands, k·p interpolation between the k-points): 1.7 min on 16 vCPUs (Intel Xeon).", "r²SCAN+rVV10 single point with independent-particle optics (64 atoms, 36 k-points, 1 k-point for the optics, 90 empty bands): 30 s on 16 vCPUs (AMD EPYC).", "Together these used 95 vCPU-minutes."]}}